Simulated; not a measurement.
{"formula": "SrGe2O5", "space_group": "P-1", "property": "surface energy and band edges", "of": {"face": "(1 1 0)", "termination": "2 O, with O at 0.51 Å beneath it as cut"}, "method": {"name": "r²SCAN on a slab, with HSE06 for the band edges that are marked so", "program": "dft", "known_error": "In our tests on ten faces, ionisation energies were on average 0.4 eV off in HSE06 and 0.8 in r²SCAN, and up to 1.1 and 1.7 too low (MgO), and seven faces' affinities 0.3 and 0.4 eV off on average, and up to 0.9 and 1.2; the surface energy is untested."}, "notes": ["The band edges are the crystal's own, and leave out the face's states in the gap.", "The cut breaks 6.4 Ge–O (1.95 to 2.04 Å) and 6.4 Sr–O (2.49 to 2.51 Å) bonds per nm², for the two new faces together.", "The slab is bare and stoichiometric. A learned potential (PET-OMat) chose its cut and starting positions, from which r²SCAN relaxed it, with its middle held. A reconstruction may have been missed.", "The remaining notes are on the crystal's structure and ground state.", "The gap in r²SCAN is typically 20 to 30% too narrow, by our tests."], "caution": "Some of these results are doubtful; see the notes after them.", "structure": {"cell": {"a": 5.565, "b": 5.632, "c": 6.936, "alpha": 105.64, "beta": 101.31, "gamma": 106.67}, "sites": [["Sr", "2i", 0.3459, 0.6777, 0.2216], ["Ge", "1a", 0, 0, 0], ["Ge", "1b", 0, 0, 0.5], ["Ge", "2i", 0.3018, 0.6818, 0.7314], ["O", "2i", 0.0385, 0.9141, 0.2362], ["O", "2i", 0.0797, 0.695, 0.8798], ["O", "2i", 0.2444, 0.3592, 0.5698], ["O", "2i", 0.2899, 0.8852, 0.5803], ["O", "2i", 0.3885, 0.2244, 0.0834]], "relaxed_in": "r²SCAN", "starting_structure": "a guess, made by putting other elements into another crystal's structure, and relaxing or resizing it with learned potentials", "slab": {"atoms": 96, "thickness_A": 18.5, "surface_cell": {"a": 6.94, "b": 8.98, "gamma": 87.3}}}, "values": {"surface_energy_J_per_m2": 0.5, "ionisation_energy_eV": 6.92, "electron_affinity_eV": 3.71, "ionisation_energy_hse06_eV": 7.74, "electron_affinity_hse06_eV": 3.4, "gap_at_face_eV": 2.97, "filled_surface_states_above_valence_top_eV": 0.23, "tensile_surface_stress_averaged_over_directions_N_per_m": 1.5, "outer_atoms_move_out_from_slab_middle_A": {"O": -0.14}}, "ground_state": {"method": "r²SCAN", "program": "dft", "energy_above_hull_meV_per_atom": 10, "magnetic_order": "none"}, "notes_on_the_results": {"notes": ["The surface energy isn't converged with thickness: a thinner slab gives 0.56 J/m²."]}, "run_times": {"this_property": ["The learned potential PET-OMat, first guess at the structure, which DFT may not use (16 atoms): 17 s on 4 vCPUs (AMD EPYC).", "The learned potential PET-OMat, screening and relaxations of candidate slabs, 3 runs (at most 128 atoms): from 2.5 min (1 face) to 16 min (18 faces) on 16 vCPUs, summing to 22 min.", "r²SCAN relaxation in a fixed cell, 6 runs (cell with vacuum): from 24 s (48 atoms, 9 k-points, 7 steps) to 51 s (96 atoms, 6 k-points, 6 steps) on 16 vCPUs (AMD EPYC), summing to 3.2 min.", "r²SCAN single point, 8 runs (cell with vacuum): from 11 s (48 atoms, 6 k-points) to 36 s (96 atoms, 9 k-points) on 16 vCPUs (AMD EPYC), summing to 2.9 min.", "r²SCAN single point, 3 runs (16 atoms): from 10 s (60 k-points) to 14 s (72 k-points) on 4 vCPUs (AMD EPYC), summing to 36 s.", "r²SCAN single point with band energies, 3 runs (cell with vacuum): from 53 s (64 atoms, 12 k-points, bands at 29 k-points) to 5.3 min (96 atoms, 9 k-points, bands at 20 k-points) on 16 vCPUs, summing to 7.1 min.", "r²SCAN single point with band energies, 2 runs (16 atoms, bands at 1 k-point): 9 s (36 k-points) and 10 s (45 k-points) on 4 vCPUs (AMD EPYC).", "HSE06 single point with band energies (16 atoms, 36 k-points, bands at 2 k-points): 15 s on 16 vCPUs (AMD EPYC).", "HSE06 single point, 2 runs (cell with vacuum): 53 s (48 atoms, 6 k-points) and 60 s (64 atoms, 4 k-points) on 16 vCPUs (AMD EPYC).", "Together these used 9.9 vCPU-hours.", "These runs were for 3 cuts of its faces together."]}}